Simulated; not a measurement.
{"material": "amorphous Si₈₇Ge₁₃ oxide", "family": "silicate glasses and oxynitrides", "design": {"base": "Si", "second": "Ge", "second_percent": 13, "third": null, "third_percent": 0, "fourth": null, "fourth_percent": 0, "nitrogen": 0}, "nominal_atomic_percent": {"Ge": 4.33, "O": 66.67, "Si": 29.0}, "method": "One cell of this glass, which learned potentials quenched from the melt and DFT then relaxed. One cell's values scatter about the glass's. Springs kept the hot anions from pairing. So fast a quench leaves more disorder than a real glass has, and the composition may really crystallise or unmix. VASP then calculated the cells in r²SCAN+rVV10 at one k-point, without spin. A cell counts as relaxed if no force is over 0.15 eV/Å. A learned potential proposes how the ions follow a strain or a field, and directions in which it slides are pinned. That can leave one cell's modulus a fifth too high. The moduli are Voigt's averages, an upper bound. Neighbours are counted within 1.32 times the cation's usual distance to its three nearest anions, and their means are over the cations. The mean bond length averages each kind of bond's median. The formation energy is from the elements' crystals and molecules, whose runs had their own cutoff and k-meshes, with no correction. The electrons' responses are plain r²SCAN's. The spectrum is of independent electrons on a finer mesh, with the empty bands raised by HSE06's shift. Tauc's line is fitted where α is 30,000 to 100,000 per cm, and no gap is given where it ends well below the cells' lowest transitions. The index is at 633 nm, from ε∞ in a finite field, with that spectrum's dispersion.", "check_against_measurements": {"summary": "Against measurements on dense films and bulk glasses of oxides and oxynitrides, this method's mean error, and its root-mean-square error in a change, were: density 1% low and 5% (45 cases); Young's modulus 18% low and 21% (29 cases); index 1% high and 3% (34 cases); dielectric constant κ 3% low and 37% (76 cases); Tauc gap 13% low and 23% (31 cases, and 1 with no value). Over amorphous materials of all sorts, they were 1% high and 2% for 50 bond lengths, and 1% high and 13% for 53 coordination numbers. No formation energy or thermal conductivity was compared.", "properties": {"density": {"bar": "met", "least_change_taken_as_resolved": "12%"}, "Young's modulus": {"bar": "missed, with an error in a change of 21% (23% among films), against a bar of 11% and 64% for predicting no change", "least_change_taken_as_resolved": "26%"}, "refractive index": {"bar": "missed, with an error in a change of 4.1% among films, against a bar of 3.5% and 19% for predicting no change", "least_change_taken_as_resolved": "7%"}, "dielectric constant κ": {"bar": "missed, with an error in a change of 37% (45% among films), against a bar of 15% and 90% for predicting no change", "least_change_taken_as_resolved": "57%"}, "Tauc gap": {"bar": "missed, with an error in a change of 23%, against a bar of 9% and 39% for predicting no change", "least_change_taken_as_resolved": "26%"}, "mean bond length": {"bar": "missed, with an error in a change of 2.7% among films, against a bar of 2% and 22% for predicting no change", "least_change_taken_as_resolved": "4%"}, "mean coordination number": {"bar": "missed, with an error in a change of 13% (15% among films), against a bar of 10% and 69% for predicting no change", "least_change_taken_as_resolved": "17%"}}}, "atoms_in_the_cell": {"Ge": 4, "O": 66, "Si": 29}, "density_g_per_cm3": 2.402, "youngs_modulus_gpa": 63.425, "mean_coordination": 4.0, "mean_bond_length_angstrom": 1.637, "formation_energy_ev_per_atom": -2.829, "static_dielectric_constant": 3.863, "refractive_index": 1.481, "bulk_modulus_gpa": 29.945, "shear_modulus_gpa": 27.649, "electronic_dielectric_constant": 2.169, "hse06_gap_between_levels_at_gamma_ev": 5.837, "failures": [], "structure_from_the_learned_potential": {"cubic_cell_side_angstrom": 11.447, "positions_angstrom": {"Ge": [[6.722, 8.828, 6.27], [11.371, 9.644, 1.001], [8.217, 10.544, 4.47], [9.008, 11.333, 1.224]], "O": [[8.23, 4.027, 0.441], [0.279, 1.243, 5.586], [2.058, 0.339, 3.948], [6.052, 1.012, 9.674], [2.626, 1.788, 6.791], [3.837, 7.938, 1.872], [8.226, 11.24, 2.842], [7.033, 7.275, 5.573], [8.467, 3.071, 2.859], [5.464, 8.543, 7.434], [4.153, 8.045, 9.535], [1.23, 6.568, 6.091], [4.159, 1.539, 2.689], [3.609, 1.919, 9.229], [1.377, 9.168, 1.828], [8.296, 5.614, 9.202], [6.276, 2.539, 1.458], [11.125, 9.436, 10.736], [1.277, 11.02, 7.263], [9.077, 11.268, 5.864], [3.698, 6.442, 6.559], [9.189, 8.172, 9.626], [2.521, 8.839, 6.411], [5.676, 5.002, 5.814], [5.43, 5.983, 8.319], [10.078, 6.488, 6.314], [2.923, 9.404, 11.338], [9.025, 9.01, 4.329], [0.006, 8.68, 7.086], [4.416, 1.063, 0.171], [11.185, 4.194, 7.063], [10.768, 11.288, 1.24], [6.593, 10.078, 5.017], [8.663, 10.262, 11.284], [3.595, 10.496, 2.224], [3.928, 3.548, 0.956], [2.976, 7.485, 4.257], [0.651, 3.969, 9.618], [8.569, 4.437, 6.897], [11.344, 1.648, 3.061], [1.919, 9.205, 8.943], [5.328, 1.786, 7.276], [7.072, 3.215, 8.653], [9.645, 10.644, 8.736], [7.953, 9.438, 7.337], [7.764, 0.754, 7.779], [9.473, 5.433, 2.287], [9.961, 4.382, 4.672], [4.034, 10.782, 9.525], [3.22, 5.514, 2.536], [5.36, 6.574, 3.635], [11.355, 7.982, 4.486], [6.696, 7.665, 9.756], [9.655, 3.318, 9.005], [0.305, 1.861, 8.119], [11.143, 10.574, 3.972], [10.297, 8.789, 2.107], [3.895, 3.97, 7.514], [7.543, 5.221, 4.034], [0.095, 2.819, 0.55], [1.742, 4.908, 0.369], [8.382, 6.627, 0.139], [1.743, 3.383, 2.477], [10.581, 5.209, 11.365], [1.876, 0.982, 1.455], [8.534, 1.455, 0.699]], "Si": [[8.872, 4.516, 3.485], [1.414, 9.446, 7.436], [11.182, 3.332, 8.446], [8.142, 7.008, 10.023], [7.864, 2.752, 1.377], [3.847, 2.365, 7.675], [8.362, 4.166, 8.487], [2.944, 0.47, 2.6], [4.727, 2.187, 1.307], [2.967, 9.226, 1.465], [4.488, 0.806, 10.033], [0.404, 4.226, 11.194], [9.973, 4.867, 6.214], [0.831, 2.182, 1.848], [9.627, 9.667, 10.069], [1.146, 1.135, 6.945], [4.682, 5.289, 7.06], [6.591, 1.697, 8.315], [0.449, 0.559, 4.142], [5.453, 7.554, 8.739], [2.625, 7.335, 5.813], [9.17, 5.333, 0.698], [6.385, 6.03, 4.769], [3.877, 6.867, 3.079], [10.513, 9.087, 3.696], [3.277, 9.37, 9.79], [8.654, 10.899, 7.431], [11.325, 7.449, 6.017], [2.677, 4.362, 1.583]]}}, "structure_relaxed_by_dft": {"cubic_cell_side_angstrom": 11.432, "positions_angstrom": {"Ge": [[6.706, 8.817, 6.272], [11.36, 9.632, 1.002], [8.19, 10.527, 4.452], [8.997, 11.319, 1.208]], "O": [[8.22, 4.036, 0.436], [0.261, 1.244, 5.583], [2.039, 0.332, 3.946], [6.047, 1.001, 9.651], [2.615, 1.79, 6.777], [3.837, 7.915, 1.864], [8.209, 11.226, 2.824], [7.033, 7.253, 5.6], [8.469, 3.066, 2.848], [5.437, 8.543, 7.431], [4.141, 8.028, 9.545], [1.226, 6.562, 6.093], [4.155, 1.535, 2.695], [3.607, 1.914, 9.215], [1.378, 9.158, 1.843], [8.287, 5.615, 9.184], [6.273, 2.535, 1.454], [11.127, 9.426, 10.718], [1.274, 11.009, 7.256], [9.063, 11.25, 5.844], [3.706, 6.434, 6.529], [9.198, 8.161, 9.591], [2.515, 8.829, 6.406], [5.682, 4.979, 5.814], [5.419, 5.979, 8.313], [10.057, 6.476, 6.308], [2.909, 9.41, 11.335], [8.996, 8.985, 4.322], [11.427, 8.676, 7.078], [4.413, 1.049, 0.174], [11.172, 4.187, 7.06], [10.761, 11.282, 1.235], [6.563, 10.063, 5.01], [8.656, 10.241, 11.254], [3.6, 10.473, 2.24], [3.919, 3.533, 0.951], [2.96, 7.482, 4.245], [0.66, 3.971, 9.606], [8.558, 4.422, 6.885], [11.314, 1.644, 3.05], [1.908, 9.185, 8.936], [5.319, 1.777, 7.257], [7.051, 3.218, 8.644], [9.655, 10.637, 8.712], [7.938, 9.434, 7.337], [7.772, 0.772, 7.76], [9.475, 5.432, 2.282], [9.966, 4.373, 4.663], [4.025, 10.76, 9.507], [3.232, 5.491, 2.553], [5.358, 6.576, 3.655], [11.335, 7.97, 4.48], [6.696, 7.673, 9.735], [9.64, 3.316, 9.0], [0.305, 1.855, 8.121], [11.104, 10.56, 3.968], [10.278, 8.772, 2.098], [3.886, 3.965, 7.506], [7.548, 5.218, 4.028], [0.094, 2.822, 0.546], [1.74, 4.915, 0.382], [8.375, 6.639, 0.136], [1.742, 3.368, 2.476], [10.572, 5.218, 11.341], [1.874, 0.97, 1.454], [8.53, 1.46, 0.679]], "Si": [[8.875, 4.51, 3.478], [1.405, 9.435, 7.43], [11.168, 3.328, 8.444], [8.141, 7.012, 10.001], [7.861, 2.754, 1.367], [3.841, 2.361, 7.66], [8.347, 4.164, 8.478], [2.941, 0.463, 2.607], [4.724, 2.176, 1.307], [2.966, 9.21, 1.474], [4.485, 0.795, 10.02], [0.408, 4.233, 11.18], [9.961, 4.855, 6.205], [0.824, 2.172, 1.842], [9.633, 9.655, 10.042], [1.136, 1.136, 6.936], [4.681, 5.28, 7.051], [6.587, 1.697, 8.297], [0.427, 0.557, 4.138], [5.44, 7.55, 8.736], [2.621, 7.327, 5.803], [9.163, 5.343, 0.694], [6.391, 6.016, 4.776], [3.878, 6.855, 3.082], [10.485, 9.068, 3.688], [3.264, 9.355, 9.788], [8.654, 10.891, 7.416], [11.303, 7.44, 6.013], [2.678, 4.353, 1.589]]}}, "run_times": ["melt and quench on the learned potential PET-MAD-S 1.6 (with VASP's single points, to correct its pressure), 6 runs (99 to 102 atoms): 5,363 to 8,078 s each on 4 vCPUs (AMD EPYC).", "r²SCAN+rVV10 relaxation in VASP, 6 runs (99 to 102 atoms): 423 to 1,397 s each on 16 vCPUs (AMD EPYC, Intel Xeon).", "r²SCAN response to a field in VASP, 4 runs (99 to 102 atoms): 968 to 1,791 s each on 16 vCPUs (AMD EPYC, Intel Xeon).", "r²SCAN+rVV10 force constants in VASP, 4 runs (99 to 102 atoms): 893 to 1,333 s each on 16 vCPUs (AMD EPYC).", "r²SCAN+rVV10 elastic constants in VASP, 6 runs (99 to 102 atoms): 1,901 to 2,246 s each on 16 vCPUs (AMD EPYC, Intel Xeon).", "HSE06 levels in VASP, 4 runs (99 to 102 atoms): 153 to 191 s each on 16 vCPUs (AMD EPYC, Intel Xeon).", "r²SCAN optical spectrum in VASP, 4 runs (99 to 102 atoms): 364 to 609 s each on 16 vCPUs (AMD EPYC, Intel Xeon).", "r²SCAN response to a field in VASP (again, by damped steps, as the Born charges had missed their sum rule), 3 runs (99 to 102 atoms): 1,097 to 2,611 s each on 16 vCPUs (AMD EPYC, Intel Xeon)."]}